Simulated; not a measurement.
{"formula": "LaRuAsF", "space_group": "P4/nmm", "property": "relaxed structure and formation energy", "method": {"name": "r²SCAN", "program": "dft", "known_error": "On compounds other than oxides and halides in our tests, it missed measured formation enthalpies by 0.06 eV per atom and volumes by 1.6% on average. Its competing phases and elements may have used any of our builds. Put on one zero, their energies agreed within 0.13 meV per atom in nine of ten, but about one magnetic run in fifty ended in another state."}, "notes": ["A learned potential took the relaxation's first steps, and DFT finished it. No distortion of lower symmetry was looked for, except any that an order of spins or orbitals brings, so the crystal may be unstable against one.", "The hull is built from a list of measured and predicted phases of these elements, in the same method. Most of those were relaxed by a learned potential and then loosely by DFT, which in a few left the potential's cell as it was.", "In our tests the cohesive energies of 22 transition metals missed by 0.4 eV per atom on average, and a compound carries its elements' errors in proportion.", "The states at the Fermi level are averaged over about 0.1 eV.", "Our list of phases has no other structure of this formula, so none was compared."], "caution": "Some of these results are doubtful; see the notes after them.", "structure": {"origin_choice": 2, "cell": {"a": 4.162, "c": 8.281}, "sites": [["La", "2c", 0.25, 0.25, 0.3124], ["Ru", "2a", 0.75, 0.25, 0], ["As", "2c", 0.25, 0.25, 0.8456], ["F", "2b", 0.75, 0.25, 0.5]], "relaxed_in": "r²SCAN", "before_relaxation": {"source": "a calculated one from the Alexandria database", "space_group": "P4/nmm", "origin_choice": 2, "cell": {"a": 4.187, "c": 8.308}, "sites": [["La", "2c", 0.25, 0.25, 0.3117], ["Ru", "2a", 0.75, 0.25, 0], ["As", "2c", 0.25, 0.25, 0.8433], ["F", "2b", 0.75, 0.25, 0.5]]}}, "values": {"formation_energy_eV_per_atom": -2.134, "energy_above_hull_meV_per_atom": 37, "cohesive_energy_eV_per_atom": 5.63, "band_gap_eV": 0.0, "states_at_fermi_level_per_eV_per_atom": 0.61, "unenhanced_sommerfeld_coefficient_mJ_per_K2_per_mol_of_atoms": 1.43, "density_g_per_cm3": 7.73, "volume_Å3_per_atom": 17.93, "magnetic_order": "ferromagnetic", "kind_of_order_is_decided_in_this_method": false, "net_moment_μB_per_formula_unit": 0.22, "dimensions_of_bonding": 3, "is_polar": false, "nearest_neighbours_Å": {"Ru–As": 2.44, "La–F": 2.6}, "neighbours": {"La": "4 F at 2.60 Å, 4 As at 3.22 Å and 4 Ru at 3.32 Å [1 more As at 3.87 Å]", "Ru": "4 As at 2.44 Å, 4 Ru at 2.94 Å and 4 La at 3.32 Å [RuAs₄ tetrahedron, angles 106 to 117°]", "As": "4 Ru at 2.44 Å and 4 La at 3.22 Å", "F": "4 La at 2.60 Å"}, "lowest_mixture_of_other_formulas": [{"formula": "LaAs", "space_group": "Fm-3m", "share_of_atoms": 0.333, "formation_energy_eV_per_atom": -1.838, "structure_is_from": "the Materials Project"}, {"formula": "LaF3", "space_group": "P-3c1", "share_of_atoms": 0.333, "formation_energy_eV_per_atom": -4.508, "structure_is_from": "the Materials Project"}, {"formula": "Ru", "share_of_atoms": 0.208}, {"formula": "RuAs2", "space_group": "Pnnm", "share_of_atoms": 0.125, "formation_energy_eV_per_atom": -0.451, "structure_is_from": "the Materials Project"}], "energy_above_that_mixture_meV_per_atom": 37}, "notes_on_the_results": {"notes": ["Through its 4 As and 4 F, La shares faces with 4 La, edges with 4 La and 4 Ru, and corners with 4 La and 8 Ru. Through its 4 As, Ru shares edges with 4 La and 4 Ru, and corners with 8 La and 4 Ru (Ru–As–Ru 117°).", "The formation energy is relative to double hcp La, hcp Ru, black As (not its usual form) and F₂ molecules.", "The magnetic order is undecided, since the lowest states are too close to rank with confidence. DFT often gives a metal weak moments that the real one lacks, so this one's may not be real."]}, "run_times": {"relaxation_and_ground_state": ["The learned potential PET-MAD, first guess at the structure, which DFT may not use (8 atoms): 14 s on 4 vCPUs (AMD EPYC).", "r²SCAN single point, 11 runs: from 8 s (8 atoms, 216 k-points, light settings) to 49 s (8 atoms, 216 k-points, spin-polarised, light settings) on 4 vCPUs (AMD EPYC), summing to 3.3 min.", "r²SCAN single point, 2 runs (16 atoms, spin-polarised, light settings): 10 s (147 k-points) and 12 s (108 k-points) on 16 vCPUs (AMD EPYC).", "r²SCAN relaxation, 3 runs (8 atoms): from 9 s (576 k-points, 4 steps) to 30 s (294 k-points, spin-polarised, 8 steps) on 16 vCPUs (AMD EPYC), summing to 58 s.", "r²SCAN single point with band energies (8 atoms, 576 k-points, bands at 160 k-points, spin-polarised): 17 s on 16 vCPUs (AMD EPYC).", "Together these used 40 vCPU-minutes."]}}